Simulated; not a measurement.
{"formula": "Fe4Co2SnSi", "space_group": "P-4m2", "property": "Bader charges", "method": {"name": "r²SCAN, with Bader's analysis of the density", "program": "our DFT code", "known_error": "In our tests on over 100 crystals, our DFT code's and VASP's mean charges of an element differed by 0.01 e in the median, and by about 0.3 e at most, in perchlorates, where our DFT code's match a calculation with all the electrons."}, "notes": ["Sites are numbered by element in the order of the structure's list, and are given only where an element's atoms differ by 0.05 e or more.", "A Bader charge is not an oxidation state: in a salt it's usually smaller, and in an alloy it also counts how the atoms share the space.", "Our own script averages the atoms' charges, and gives any maximum of the density on a bond between two like atoms of a non-metal or metalloid to those atoms.", "Electrons between the atoms, as in an electride, count as an atom's unless the density has a maximum there.", "The values leave out spin–orbit coupling.", "The remaining notes are on the crystal's structure and ground state.", "r²SCAN puts the magnetic metals Cr, Fe and Co too low in energy beside many of their compounds, so one that has been made can seem unstable, most of all where that element is among its competing phases. r²SCAN puts grey tin, the reference for Sn, about 0.1 eV per atom too far below white tin, the metal (against the real difference in Mehl et al., arXiv:2010.07168). So a metal's formation energy can be about 0.1 eV too high for each Sn atom, as our fit to measured intermetallics also finds, with a wide scatter. That changes its energy above the hull only where elemental Sn is a competing phase.", "r²SCAN can give a metal moments that are too large, or that the real one lacks, and can choose the wrong order."], "structure": {"cell": {"a": 4.063, "c": 5.857}, "sites": [["Fe", "1a", 0, 0, 0], ["Fe", "1c", 0.5, 0.5, 0.5], ["Fe", "2g", 0, 0.5, 0.2688], ["Co", "2g", 0, 0.5, 0.7289], ["Sn", "1b", 0.5, 0.5, 0], ["Si", "1d", 0, 0, 0.5]], "relaxed_in": "r²SCAN", "starting_structure": "a calculated one from the Open Quantum Materials Database"}, "values": {"mean_charges_e": {"Fe": 0.11, "Co": -0.29, "Sn": 0.13, "Si": 0.01}, "charges_of_unlike_sites_e": {"Fe1": 0.28, "Fe2": 0.3, "Fe3": -0.07}, "mean_basin_volumes_Å3": {"Fe": 11.2, "Co": 11.8, "Sn": 15.9, "Si": 12.5}}, "ground_state": {"method": "r²SCAN", "program": "our DFT code", "energy_above_hull_meV_per_atom": 136, "magnetic_order": "ferromagnetic"}, "run_times": {"this_property": ["Our DFT code, r²SCAN single point with Bader charges (8 atoms, 864 k-points, spin-polarised): 2.0 min on 4 vCPUs (AMD EPYC)."]}}